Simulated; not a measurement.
{"what": "The passage of one H atom through monolayer h-BN with a divacancy.", "series": ["Non-metal atoms through monolayer h-BN with a divacancy (the atom changes)", "H atoms through openings in monolayer h-BN (the opening changes)", "H atoms through sheets with a divacancy (the sheet changes)"], "method": "Plane-wave PAW DFT in VASP 6.6.1, with Gaussian smearing of 0.01 eV, and a correction of the energy for the cell's dipole. Structures, and every value that names no other method, are from r²SCAN+rVV10 on Γ alone, at its own lattice constant. Structures, paths and vibrations are on quicker settings (450 eV, coarser grids and softer datasets), and the values under energies are single points at 500 eV. At each minimum and top the next lower total moment was tried too. So was the next higher, if the free guest and the empty sheet have that much, if moments were opposed, or if the gap for turning a spin was under 1.2 eV. Where a low-lying state had two or more unpaired electrons on separate atoms, one start with those opposed was tried as well. The values of HSE06+D3(BJ), rev-vdW-DF2, RPBE+D3(0) are single points at those structures, from r²SCAN+rVV10's lowest spin state and any of another total within 0.4 eV, and not their own minima or saddles. D3 is added by the library dftd3, with no three-body term. The periodic cell is neutral, with one guest, and the sheet free-standing, with no substrate or field. Spin is collinear, with no spin–orbit coupling. Energies are static, with no zero-point or thermal terms, except where they say so.", "search": "The learned potential PET-MAD-S 1.6 proposed the structures: it dropped the atom on up to ten spots of each face (or of one, where they're alike) and put it at 16 random places in the sheet, all within 2.5 Å of the defect's middle. The minima and tops given here were then relaxed in r²SCAN+rVV10, with every atom free and the cell fixed, by our own optimiser. A hop's images were roughly relaxed across it, each with a spring to its proposed place, and its saddle was then converged with no spring. A saddle's order was tested only in the guest's own vibrations. The atom was also dropped into the widest channel in r²SCAN+rVV10 itself, and straight over the potential's best landing if that lay within the sheet and no other drop had reached it. The potential disfavours an unbonded atom, so DFT also tried it in the widest straight channel, which promised no lower way. The path is the lowest over all those hops, which may be joined through copies by symmetry. Hops that looked far lower than the highest weren't climbed. No path was tried on which the atom stays behind in place of one of the sheet's, or carries one away, so a lower route may exist.", "lab_check": "This kind missed its only measured barrier: r²SCAN+rVV10 gives 4.2 eV for H through flat graphene, four times the 1.0 eV that one lab infers for it (Sun et al., arXiv:1912.09220), perhaps of another process. H's binding to graphene is within 3% of a value inferred from its lifetime on graphite, and Si's bond in graphene's vacancy within 4% of its imaged length. Six of seven observed sites or moments are right. The exception is H on h-BN, which is seen on B in a thin film, and here rests unbonded. Nothing is checked for the chalcogenides, or for a barrier at a defect.", "known_errors": "The search can miss a lower path or minimum. Two random cases that were searched again, harder and from another seed, gave the same within 1 meV, which is too few to say how often. The cell's size is still untested for atoms. The other functionals are at the main one's lattice constant, so part of their spread is strain. In graphene and h-BN, RPBE gains about 0.8 eV for each Å by which the sheet's bonds lengthen in all, which can be most of a low barrier, and rev-vdW-DF2 a third of that. ", "definitions": "A minimum counts if the guest has pulled none of the sheet's atoms from its place and lies within 3.3 Å of the defect's axis, or else only where no other was found. A landing is the lowest such one that an atom dropped from that side relaxed into, which can lie within the sheet, or any lower one on the paths at over 0.5 Å from the middle on that side, if the way from there has the same top. A barrier is the path's top over that landing, so it leaves out the energy to get away again afterwards. The binding energy is the free atom's and the empty sheet's, less that of the deepest minimum that counts, which needn't lie on the path. A height is over the sheet's middle plane, as that lies about the atom. ", "empty_sheet": {"cell": "B35N35", "lattice_constant_A": 2.498, "faces_are_alike": true, "widest_straight_channel_radius_to_the_nuclei_A": 1.8, "buckling_A": 0.03, "cell_moment_muB": 0, "gap_between_the_cells_levels_at_Γ_eV": {"r²SCAN+rVV10": 2.36, "HSE06+D3(BJ)": 3.51}, "about": "It was relaxed from the lowest form that an earlier search, in our DFT code, had found from starts near the plain cut. One whose atoms have hopped to other sites could be lower.", "largest_move_as_the_opening_relaxed_A": 0.34}, "free_atom_moment_muB": {"r²SCAN+rVV10": 1.0, "HSE06+D3(BJ)": 1.0, "rev-vdW-DF2": 1.0, "RPBE+D3(0)": 1.0}, "outcome": "In r²SCAN+rVV10 the top lies 5.0 eV under the free atom, so the barrier and any rate are only those of moving between two bound sites, and not of getting free. In r²SCAN+rVV10 the opening holds the atom 5.0 eV more tightly than the perfect sheet's face does, so getting away costs more than passing.", "energies": {"binding_energy_eV": {"r²SCAN+rVV10": 5.04, "HSE06+D3(BJ)": 5.1, "rev-vdW-DF2": 4.55, "RPBE+D3(0)": 4.41}, "top_over_the_free_atom_eV": {"r²SCAN+rVV10": -5.02, "HSE06+D3(BJ)": -5.1, "rev-vdW-DF2": -4.5, "RPBE+D3(0)": -4.32}, "deepest_minimum_over_half_a_molecule_of_H₂_eV": {"r²SCAN+rVV10": -2.71, "HSE06+D3(BJ)": -2.84, "rev-vdW-DF2": -2.13, "RPBE+D3(0)": -2.13}, "top_over_half_a_molecule_of_H₂_eV": {"r²SCAN+rVV10": -2.69, "HSE06+D3(BJ)": -2.84, "rev-vdW-DF2": -2.08, "RPBE+D3(0)": -2.04}, "deepest_minimum_over_an_adatom_on_the_perfect_sheet_eV": {"r²SCAN+rVV10": -4.97, "HSE06+D3(BJ)": -5.07, "rev-vdW-DF2": -4.48, "RPBE+D3(0)": -4.36}, "top_over_an_adatom_on_the_perfect_sheet_eV": {"r²SCAN+rVV10": -4.94, "HSE06+D3(BJ)": -5.07, "rev-vdW-DF2": -4.43, "RPBE+D3(0)": -4.28}}, "the_guest's_vibrations_per_cm": {"about": "Harmonic, and negative where imaginary. The sheet is held still, so the top's lowest, which is taken as the one along the path, can be real. Those under about 100, or 200 for H, are within the noise.", "at_the_landing_from_above": [603, 1192, 3339], "at_the_top": [580, 1205, 3292]}, "what_zero_point_energy_would_add_to_the_barrier_eV": -0.04, "landing_from_above": {"height_A": 0.13, "nearest_neighbours_A": {"N": [1.01]}, "moment_in_the_guest's_paw_sphere_muB": 0.0, "guest_bader_charge_e": 0.46, "largest_move_of_a_sheet_atom_A": 0.66, "cell_moment_muB": {"r²SCAN+rVV10": 1.0, "HSE06+D3(BJ)": 1.0, "rev-vdW-DF2": 1.0, "RPBE+D3(0)": 1.0}, "gap_between_the_cells_levels_at_Γ_eV": {"r²SCAN+rVV10": 1.57, "HSE06+D3(BJ)": 2.48}}, "top_of_the_path": {"height_A": -0.01, "nearest_neighbours_A": {"N": [1.02]}, "moment_in_the_guest's_paw_sphere_muB": 0.01, "guest_bader_charge_e": 0.47, "largest_move_of_a_sheet_atom_A": 0.45, "cell_moment_muB": {"r²SCAN+rVV10": 1.0, "HSE06+D3(BJ)": 1.0, "rev-vdW-DF2": 1.0, "RPBE+D3(0)": 1.0}, "gap_between_the_cells_levels_at_Γ_eV": {"r²SCAN+rVV10": 1.47, "HSE06+D3(BJ)": 2.38}, "energy_of_deforming_the_sheet_alone_eV": 0.12}, "held_in_the_widest_channel": {"about": "In r²SCAN+rVV10 on the quicker settings, with the atom held at the height at which that is narrowest, and all else roughly relaxed on a spring. It needn't be a minimum or a saddle.", "over_the_free_atom_eV": -2.9}, "path": {"about": "From above to below, in r²SCAN+rVV10 on the quicker settings. Energies count from the landing from above, and the images' include the smearing's entropy. Images are only roughly relaxed, on springs, and can lie a few per cent over a saddle. Of two humps in a hop that mirror each other only one was climbed.", "steps": [{"minimum_eV": 0.0, "height_A": 0.13, "nearest_neighbours_A": {"N": [1.01]}}, {"hop": "climbed", "top_eV": 0.03, "images_height_A": [0.13, 0.03, -0.01, -0.03, -0.13], "images_eV": [0.0, 0.02, 0.03, 0.02, 0.0], "images_cell_moment_muB": [1.0, 1.0, 1.0, 1.0, 1.0]}, {"minimum_eV": 0.0, "height_A": -0.13, "nearest_neighbours_A": {"N": [1.01]}}], "crosses_this_far_from_the_axis_A": 1.1}, "structures": {"about": "Cartesian positions in Å, from r²SCAN+rVV10, of the guest and then of 24 of the sheet's atoms about its way.", "cell": [[14.99, 0.0, 0.0], [-7.495, 12.982, 0.0], [0.0, 0.0, 14.0]], "empty": ["B -1.98 2.48 0.00", "N -0.88 1.57 0.00", "N -1.92 3.93 0.01", "B 0.84 -1.61 0.00", "N 1.96 -2.52 0.01", "B 1.81 0.07 0.00", "N 3.16 -0.43 0.00", "B 0.48 2.24 -0.01", "N 1.76 1.56 -0.01", "B -0.65 4.60 0.00", "N 0.55 3.78 -0.01", "B 3.23 -1.86 0.01", "B 3.02 2.39 -0.01", "B 1.81 4.57 -0.01", "N -4.36 -0.31 0.00", "B -4.31 -1.74 -0.01", "N -3.00 -2.36 -0.01", "B -3.14 0.48 0.00", "N -1.80 -0.02 -0.01", "B -4.48 2.58 0.01", "N -3.26 1.88 0.01", "B -0.56 -3.82 -0.01", "B -1.70 -1.53 -0.01", "N -0.47 -2.30 -0.01"], "landing_from_above": ["H -0.67 0.82 0.06", "B -1.90 2.53 0.01", "N -0.67 1.84 0.07", "N -1.89 3.97 0.04", "B 0.76 -1.63 0.00", "N 1.91 -2.50 0.04", "B 1.81 0.17 0.01", "N 3.13 -0.40 0.02", "B 0.60 2.47 0.04", "N 1.81 1.66 0.02", "B -0.62 4.67 0.04", "N 0.62 3.93 0.03", "B 3.18 -1.83 0.04", "B 3.07 2.45 0.02", "B 1.87 4.66 0.03", "N -4.40 -0.35 -0.14", "B -4.36 -1.79 -0.11", "N -3.10 -2.50 -0.11", "B -3.16 0.40 -0.22", "N -2.04 -0.40 -0.49", "B -4.40 2.54 -0.02", "N -3.15 1.82 -0.07", "B -0.58 -3.88 0.01", "B -1.83 -1.76 -0.18", "N -0.53 -2.39 -0.03"], "top_of_the_path": ["H -0.67 0.83 -0.03", "B -1.90 2.54 -0.02", "N -0.67 1.85 -0.02", "N -1.89 3.98 -0.01", "B 0.76 -1.64 0.01", "N 1.91 -2.51 0.01", "B 1.81 0.17 0.01", "N 3.13 -0.40 0.01", "B 0.60 2.47 -0.01", "N 1.81 1.66 0.00", "B -0.62 4.67 0.00", "N 0.62 3.93 0.00", "B 3.18 -1.83 0.01", "B 3.07 2.44 0.00", "B 1.87 4.66 0.00", "N -4.40 -0.35 -0.02", "B -4.36 -1.79 -0.01", "N -3.10 -2.51 -0.01", "B -3.17 0.41 -0.03", "N -2.03 -0.40 -0.04", "B -4.40 2.55 -0.01", "N -3.16 1.84 -0.02", "B -0.58 -3.89 0.01", "B -1.82 -1.78 -0.01", "N -0.52 -2.40 0.00"]}, "run_times": ["r²SCAN+rVV10 relaxations of the perfect sheet's unit in VASP, at eight lattice constants (2 atoms): 412 s on 8 vCPUs (AMD EPYC).", "r²SCAN+rVV10 relaxation in VASP, with any trials of other spin states, 6 runs (70 to 71 atoms): 876 to 6,974 s each on 16 vCPUs (AMD EPYC, Intel Xeon).", "a search for resting places and paths, by the learned potential PET-MAD-S 1.6 (71 atoms): 127 s on 8 vCPUs (AMD EPYC).", "r²SCAN+rVV10 relaxation of one image across its path, in VASP, 4 runs (71 atoms): 666 to 2,214 s each on 16 vCPUs (AMD EPYC, Intel Xeon).", "r²SCAN+rVV10 search for a saddle in VASP, with the guest's vibrations and any trials of other spin states there (71 atoms): 4,068 s on 16 vCPUs (AMD EPYC).", "single points in VASP, with any trials of other spin states, by r²SCAN+rVV10, rev-vdW-DF2, RPBE+D3(0), 3 runs (70 to 71 atoms): 938 to 3,489 s each on 16 vCPUs (AMD EPYC, Intel Xeon).", "single points in VASP, with any trials of other spin states, by r²SCAN+rVV10, HSE06+D3(BJ), 3 runs (70 to 71 atoms): 473 to 824 s each on 32 vCPUs (AMD EPYC, Intel Xeon).", "single points in VASP, with any trials of other spin states, by r²SCAN+rVV10 (70 atoms): 2,568 s on 16 vCPUs (Intel Xeon).", "the guest's vibrations by finite differences, in r²SCAN+rVV10, in VASP (71 atoms): 890 s on 16 vCPUs (Intel Xeon).", "single points in VASP, with any trials of other spin states, by r²SCAN+rVV10, rev-vdW-DF2, RPBE+D3(0), 2 runs (1 to 2 atoms): 171 to 366 s each on 8 vCPUs (AMD EPYC).", "single points in VASP, with any trials of other spin states, by r²SCAN+rVV10, HSE06+D3(BJ), 2 runs (1 to 2 atoms): 130 to 234 s each on 8 vCPUs (AMD EPYC).", "single points in VASP, with any trials of other spin states, by r²SCAN+rVV10 (1 atoms): 94 s on 8 vCPUs (AMD EPYC).", "r²SCAN+rVV10 relaxation in VASP, with any trials of other spin states (2 atoms): 126 s on 8 vCPUs (AMD EPYC)."]}